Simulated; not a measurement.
{"formula": "LiUZrS4", "space_group": "Imma", "property": "relaxed structure and formation energy", "method": {"name": "r²SCAN", "program": "dft", "known_error": "On compounds of Pa to Cm in our tests, with or without rVV10, it missed over 50 measured formation enthalpies by 0.07 to 0.08 eV per atom and 147 volumes by 2.2% on average. Its competing phases and elements may have used any of our builds. Put on one zero, their energies agreed within 0.13 meV per atom in nine of ten, but about one magnetic run in fifty ended in another state."}, "notes": ["A learned potential took the relaxation's first steps, and DFT finished it. No distortion of lower symmetry was looked for, except any that an order of spins or orbitals brings, so the crystal may be unstable against one.", "The values with spin–orbit coupling rest on a further run, with no atom moved and the spins started along c. All the others leave it out. With Pa to Cm we haven't tested the coupling's effect on the formation energy against measurement, and it can differ much between functionals and between programs.", "The hull is built from a list of measured and predicted phases of these elements, in the same method. Most of those were relaxed by a learned potential and then loosely by DFT, which in a few left the potential's cell as it was.", "In our tests the cohesive energies of 22 transition metals missed by 0.4 eV per atom on average, and a compound carries its elements' errors in proportion.", "In our tests the cohesive energies of Th to Cm missed by up to 1 eV per atom.", "The states at the Fermi level are averaged over about 0.1 eV.", "A label such as S1 counts that element's sites, in the structure's order.", "The formation energy is relative to bcc Li, α-U, ω-Zr (lower in r²SCAN than its usual form) and orthorhombic S₈.", "Our list of phases has no other structure of this formula, so none was compared.", "A partly filled 5f shell has several states in r²SCAN, and a calculation can end in one that is up to 0.1 eV per atom above the lowest, with another gap and another ranking of the magnetic orders.", "The moments on uranium are the spins alone, without the orbital moment, which opposes the spin and is usually as large or larger. The real moments on uranium, and their order, may be quite different, or they may vanish.", "Uranium has no stable isotope, so this crystal is radioactive.", "r²SCAN puts the filled 5f levels of uranium too high and the empty ones too low, which can close a gap, and then makes its magnetic order unreliable.", "r²SCAN can give a metal moments that are too large, or that the real one lacks, and can choose the wrong order."], "caution": "Some of these results are doubtful; see the notes after them.", "structure": {"cell": {"a": 7.51, "b": 8.074, "c": 10.951}, "sites": [["Li", "4e", 0, 0.25, 0.6292], ["U", "4a", 0, 0, 0], ["Zr", "4c", 0.25, 0.25, 0.25], ["S", "8h", 0, 0.0262, 0.2508], ["S", "8i", 0.2465, 0.25, 0.0135]], "relaxed_in": "r²SCAN", "before_relaxation": {"source": "a calculated one from the Alexandria database", "space_group": "Imma", "cell": {"a": 7.482, "b": 8.01, "c": 10.856}, "sites": [["Li", "4e", 0, 0.25, 0.6336], ["U", "4a", 0, 0, 0], ["Zr", "4c", 0.25, 0.25, 0.25], ["S", "8h", 0, 0.0212, 0.2492], ["S", "8i", 0.2444, 0.25, 0.0101]]}}, "values": {"formation_energy_eV_per_atom": -1.797, "energy_above_hull_meV_per_atom": 39, "cohesive_energy_eV_per_atom": 5.3, "band_gap_eV": 0.0, "states_at_fermi_level_per_eV_per_atom": 0.3, "unenhanced_sommerfeld_coefficient_mJ_per_K2_per_mol_of_atoms": 0.71, "density_g_per_cm3": 4.65, "volume_Å3_per_atom": 23.71, "magnetic_order": "ferromagnetic", "kind_of_order_is_decided_in_this_method": false, "net_moment_μB_per_formula_unit": 2.95, "formation_energy_with_spin_orbit_eV_per_atom": -1.791, "band_gap_with_spin_orbit_eV": 0.0, "states_at_fermi_level_with_spin_orbit_per_eV_per_atom": 0.35, "dimensions_of_bonding": 3, "is_polar": false, "nearest_neighbours_Å": {"Li–S": 2.46, "Zr–S": 2.59, "U–S": 2.74}, "neighbours": {"Li": "4 S (2 at 2.46 and 2 at 2.59 Å) [LiS₄ tetrahedron, angles 101 to 119°]", "U": "6 S (4 at 2.74 and 2 at 2.76 Å) [US₆ octahedron, angles 84 to 96°]", "Zr": "6 S (2 at 2.59 and 4 at 2.61 Å) [ZrS₆ octahedron]", "S1": "1 Li at 2.59 Å, 2 Zr at 2.61 Å and 1 U at 2.76 Å", "S2": "1 Li at 2.46 Å, 1 Zr at 2.59 Å and 2 U at 2.74 Å"}, "shortest_distances_of_other_pairs_Å": {"Zr–Zr": 3.75, "U–Zr": 3.89}, "lowest_mixture_of_other_formulas": [{"formula": "U2ZrS5", "space_group": "Pnma", "share_of_atoms": 0.571, "formation_energy_eV_per_atom": -1.914, "structure_is_from": "the Materials Project"}, {"formula": "Li2ZrS3", "space_group": "C2/m", "share_of_atoms": 0.429, "formation_energy_eV_per_atom": -1.732, "structure_is_by_analogy": true}], "energy_above_that_mixture_meV_per_atom": 39}, "notes_on_the_results": {"notes": ["Opposed spins lay about as low or lower in the rougher runs, and that order may not have been relaxed in the structure by which parallel spins then gained, so the kind of order isn't decided.", "Through its 4 S, Li shares corners with 6 U and 6 Zr. Through its 6 S, U shares edges with 2 U and 4 Zr, and corners with 6 Li. Through its 6 S, Zr shares edges with 4 U and 2 Zr, and corners with 6 Li."]}, "run_times": {"relaxation_and_ground_state": ["The learned potential PET-OMat, first guess at the structure, which DFT may not use (14 atoms): 9 s on 4 vCPUs (AMD EPYC).", "r²SCAN single point, 2 runs (14 atoms): 18 s (144 k-points, light settings) and 21 s (3×3×3 k-mesh, spin-polarised) on 4 vCPUs (Intel Xeon).", "r²SCAN single point, 11 runs (spin-polarised): from 10 s (14 atoms, 144 k-points, light settings) to 92 s (28 atoms, 96 k-points, light settings) on 16 vCPUs, summing to 9.6 min.", "r²SCAN relaxation, 4 runs (spin-polarised): from 2.2 min (14 atoms, 5×5×5 k-mesh, 6 steps) to 10 min (28 atoms, 64 k-points, 6 steps) on 16 vCPUs, summing to 23 min.", "r²SCAN single point, 8 runs (spin-polarised): from 13 s (14 atoms, 160 k-points, light settings) to 5.4 min (28 atoms, 72 k-points, light settings) on 16 vCPUs, summing to 11 min.", "r²SCAN single point with band energies, 2 runs (14 atoms, 288 k-points, spin-polarised): 47 s (bands at 187 k-points) and 78 s (bands at 37 k-points) on 16 vCPUs (Intel Xeon).", "r²SCAN single point with density of states (14 atoms, 60 k-points, 480-point k-mesh for the density of states, spin-polarised): 29 s on 16 vCPUs (Intel Xeon).", "r²SCAN+SOC single point with density of states (14 atoms, 60 k-points, 480-point k-mesh for the density of states): 2.1 min on 16 vCPUs (Intel Xeon).", "Together these used 13 vCPU-hours."]}}